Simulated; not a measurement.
{"material": "amorphous ZrSiO₄", "defect": "C in place of O", "method": "These results are calculated by density functional theory, in the hybrid HSE06 unless a key names another functional. The film is modelled by 6 periodic cells, with no surface, which were chosen from 8 for a low energy, a wide gap and few dangling bonds. First the learned potential PET-MAD-S 1.6 quenched them from the melt at about 70 K/ps, with springs to keep hot anions from pairing. r²SCAN then aged each by keeping whichever of over 100 local disturbances lowered it, and r²SCAN+rVV10 relaxed it to zero stress. Plain r²SCAN then relaxed its atoms once more. Each site is a random O atom of a cell. The film only relaxes about the defect, and isn't melted or annealed with it, so an impurity that was there during growth may be bonded otherwise. Our plane-wave PAW DFT code relaxed each charge at fixed volume and spin, first in r²SCAN (500 eV) from distorted starts and from the neighbouring charges' structures, and then in HSE06 (450 eV) from the best of those, at Γ. Spin–orbit coupling and zero-point motion are left out. Charged cells have Kumagai and Oba's correction, and vertical levels that of Gake et al., both in our own code, with the film's dielectric constants from perturbation theory in r²SCAN, at Γ in one to three of its cells.", "known_error": "In our tests, mostly on vacancies, H and main-group guests in oxides and nitrides, a site's thermodynamic level in HSE06 moved by 0.05 eV in VASP at the same structures (root mean square), by 0.2 in a cell four times as large, and by 0.2 with 60% more starts, which moved a mean of six sites by 0.1. Most hardly moved, and a few by 1 eV or more. Those starts moved HSE06's vertical levels by 0.4 eV, and formation energies in both HSE06 and r²SCAN by 0.2, apart from two sites in Si₃N₄. Where we compared them, HSE06's gaps of such cells lay from about 1.5 eV under measured ones (SiO₂ and AlN) to about 1 over (Nb₂O₅), so whether a level near an edge is in a real film's gap isn't settled.", "check_against_measurements": "In HSE06, eleven vertical levels in amorphous oxides were 0.9 eV from measured absorption, photoemission and detrapping energies (root mean square), which misses our bar of 0.6, though an absorption also has the attraction that these leave out. The error in a change was 1.2 eV, against 2.1 for predicting none. HSE06's thermodynamic levels in two silicate glasses failed against redox potentials in melts: under 80% of pairs were in order, and changes were worse than predicting none. A melt compensates each charge and these cells don't, and the errors follow the defect's charge, by about 1 eV for each unit.", "definitions": "A level is the Fermi level at which two relaxed charges are equal in energy, whatever barrier lies between them. A vertical level keeps the atoms of its first charge, and has no attraction between electron and hole. Each method's edges are its own highest filled and lowest empty levels of the same cell with nothing added. They can be tail states, and they and the film's own traps can lie on the miscoordinated atoms that a fast quench leaves. U is the level at which a charge gains an electron less that at which it loses one. It is given only at sites where every carrier is on or beside the defect, so its mean needn't be the difference of the mean levels. A carrier counts as spread if under about half of it lies in a sphere of 15 atoms' volume. So small a cell can't hold a shallow, hydrogen-like state. A state with no unpaired electron is spin-restricted. Each method has its own state of each charge, which is the lowest that it found, except that one with a spread carrier has to be 0.7 eV lower to count, and one with a carrier trapped elsewhere 0.5 eV. Charges that weren't tried can be lower, as the film itself can trap further carriers. A bond is any contact within 0.45 Å of the covalent radii's sum that no third atom bridges at over 80°. Formation energies have the Fermi level at the method's own valence edge, and exchange atoms with graphite and O₂ molecules. They leave out what the glass itself gained, where undoing the defect shows a gain. An atom's spin or share is that in its Voronoi cell.", "charges_tried": ["+2", "+1", "0", "−1", "−2"], "site": "6 of 6", "place_angstrom": [10.2, 10.14, 3.83], "bonds_of_the_O_that_was_there_in_r2scan": "Si at 1.60, Si at 1.65 Å", "the_host_cells_atoms_by_number_of_bonds_in_r2scan": {"O": {"2": 35, "3": 34, "4": 3}, "Si": {"4": 18}, "Zr": {"5": 2, "6": 10, "7": 6}}, "structure_before_relaxing_made_from_the_r2scan_host": {"lattice_angstrom": [[11.493, 0.127, -0.229], [0.129, 11.53, 0.532], [-0.223, 0.533, 11.874]], "positions_angstrom": {"O1": [0.69, 11.19, 5.48], "O2": [3.76, 3.92, 1.26], "O3": [6.95, 8.45, 7.84], "O4": [6.27, 6.02, 8.61], "O5": [3.19, 11.39, 8.85], "O6": [3.93, 5.15, 7.48], "O7": [8.71, 8.94, 1.39], "O8": [8.44, 11.08, 5.5], "O9": [2.68, 10.1, 6.4], "O10": [10.08, 3.16, 7.82], "O11": [5.23, 7.72, 4.8], "O12": [10.98, 7.57, 9.25], "O13": [10.46, 5.07, 10.06], "O14": [11.54, 8.64, 5.4], "O15": [4.95, 1.86, 7.53], "O16": [3.82, 9.1, 10.24], "O17": [7.54, 11.36, 7.92], "O18": [10.24, 3.72, 0.63], "O19": [3.02, 7.05, 5.9], "O20": [3.48, 1.28, 5.2], "O21": [6.88, 4.84, 4.14], "O22": [6.75, 7.47, 2.42], "O23": [1.28, 9.05, 11.17], "O24": [6.57, 9.98, 9.75], "O25": [8.97, 4.36, 5.8], "O26": [11.13, 8.78, 13.45], "O27": [5.29, 3.03, 3.14], "O28": [2.55, 6.64, 0.9], "O29": [4.29, 5.33, 4.16], "O30": [8.18, 4.93, 10.75], "O31": [4.55, 6.66, 10.72], "O32": [1.39, 9.73, 3.57], "O33": [9.21, 3.63, 3.26], "O34": [4.28, 10.37, 4.34], "O35": [6.21, 10.03, 1.52], "O36": [0.1, 1.9, 9.8], "O37": [2.37, 0.59, 2.05], "O38": [9.17, 9.41, 8.63], "O39": [11.55, 9.71, 7.76], "O40": [2.96, 7.49, 3.36], "O41": [4.43, 7.83, 7.79], "O42": [8.82, 8.46, 5.57], "O43": [0.95, 11.07, 9.72], "O44": [5.23, 10.45, 7.42], "O45": [7.61, 9.39, 3.67], "O46": [5.19, 3.4, 5.66], "O47": [7.07, 6.38, 6.16], "O48": [8.57, 1.82, 6.14], "O49": [11.35, 6.31, 6.96], "O50": [7.18, 7.32, 10.57], "O51": [2.22, 6.84, 8.62], "O52": [2.78, 11.99, 0.08], "O53": [0.15, 0.36, 0.32], "O54": [9.56, 6.41, 0.81], "O55": [5.38, 3.83, 9.91], "O56": [4.55, 0.02, 10.54], "O57": [10.07, 11.45, 10.59], "O58": [1.4, 2.62, 0.62], "O59": [7.43, 3.57, 7.74], "O60": [6.29, 3.94, 0.83], "O61": [5.07, 1.53, 1.05], "O62": [3.18, 9.65, 1.08], "O63": [9.4, 2.46, 10.74], "O64": [1.08, 3.78, 8.33], "O65": [8.83, 6.71, 8.18], "O66": [0.55, 1.43, 7.18], "O67": [9.76, 8.74, 11.14], "O68": [8.99, 6.11, 3.79], "O69": [1.56, 5.66, 10.85], "O70": [0.67, 4.98, 2.42], "O71": [6.17, 1.0, 5.34], "Si72": [4.84, 1.78, 5.86], "Si73": [0.12, 2.5, 8.3], "Si74": [5.39, 4.18, 4.24], "Si75": [7.24, 8.97, 2.07], "Si76": [8.52, 4.61, 4.3], "Si77": [9.54, 4.05, 10.99], "Si78": [10.55, 1.3, 10.58], "Si79": [7.65, 9.83, 8.53], "Si80": [5.1, 3.08, 1.51], "Si81": [3.36, 6.64, 7.47], "Si82": [7.32, 6.81, 7.65], "Si83": [8.76, 3.23, 6.93], "Si84": [0.22, 9.81, 4.7], "Si85": [9.93, 8.02, 0.87], "Si86": [7.61, 0.58, 5.95], "Si87": [3.86, 6.85, 4.49], "Si88": [8.87, 9.81, 4.64], "Si89": [1.6, 1.04, 0.66], "Zr90": [2.65, 11.39, 4.5], "Zr91": [10.99, 9.79, 9.79], "Zr92": [1.9, 8.35, 1.93], "Zr93": [1.38, 11.11, 7.67], "Zr94": [9.2, 6.89, 10.25], "Zr95": [5.49, 4.02, 8.0], "Zr96": [1.93, 4.5, 0.93], "Zr97": [0.52, 5.55, 8.96], "Zr98": [2.58, 10.75, 10.82], "Zr99": [4.62, 11.22, 1.19], "Zr100": [10.51, 8.03, 7.04], "Zr101": [10.24, 4.96, 2.11], "Zr102": [5.49, 8.12, 9.6], "Zr103": [6.39, 4.79, -0.94], "Zr104": [2.58, 7.43, 10.82], "Zr105": [4.42, 9.31, 6.1], "Zr106": [7.33, 7.28, 4.37], "Zr107": [5.13, 11.56, 9.09], "C108": [10.2, 10.14, 3.83]}}, "gap_in_hse06_ev": 5.68, "gap_in_r2scan_ev": 4.44, "levels": [{"charges": "+2/+1", "above_valence_edge_in_hse06_ev": 2.74, "below_conduction_edge_in_hse06_ev": 2.94, "above_valence_edge_in_r2scan_ev": 1.87}, {"charges": "+1/0", "above_valence_edge_in_hse06_ev": 3.28, "below_conduction_edge_in_hse06_ev": 2.4, "above_valence_edge_in_r2scan_ev": 2.24}, {"charges": "0/−1", "above_valence_edge_in_hse06_ev": 3.84, "below_conduction_edge_in_hse06_ev": 1.84, "above_valence_edge_in_r2scan_ev": 3.01}, {"charges": "−1/−2", "above_valence_edge_in_hse06_ev": 4.99, "below_conduction_edge_in_hse06_ev": 0.69, "above_valence_edge_in_r2scan_ev": 4.15}], "vertical_levels": [{"from_charge": "+2", "to_charge": "+1", "above_valence_edge_in_hse06_ev": 4.19, "below_conduction_edge_in_hse06_ev": 1.49}, {"from_charge": "+1", "to_charge": "+2", "above_valence_edge_in_hse06_ev": 1.31, "below_conduction_edge_in_hse06_ev": 4.37}, {"from_charge": "+1", "to_charge": "0", "above_valence_edge_in_hse06_ev": 5.22, "below_conduction_edge_in_hse06_ev": 0.45}, {"from_charge": "0", "to_charge": "+1", "above_valence_edge_in_hse06_ev": 0.02, "below_conduction_edge_in_hse06_ev": 5.65}, {"from_charge": "0", "to_charge": "−1", "above_valence_edge_in_hse06_ev": 5.17, "below_conduction_edge_in_hse06_ev": 0.51}, {"from_charge": "−1", "to_charge": "0", "above_valence_edge_in_hse06_ev": 2.53, "below_conduction_edge_in_hse06_ev": 3.15}, {"from_charge": "−1", "to_charge": "−2", "above_valence_edge_in_hse06_ev": 6.17, "below_conduction_edge_in_hse06_ev": -0.49, "notes_on_hse06": ["Here it lies within the conduction band."]}, {"from_charge": "−2", "to_charge": "−1", "above_valence_edge_in_hse06_ev": 3.87, "below_conduction_edge_in_hse06_ev": 1.8}], "u_by_charge_in_hse06_ev": {"+1": 0.54, "0": 0.57, "−1": 1.15}, "states_in_hse06": [{"charge": "+2", "unpaired_electrons": 0, "carriers": "on or beside the defect", "lowest_of_the_charges_tried_at_fermi_levels": "below 2.74 eV", "formation_energy_in_r2scan_ev": 4.05, "correction_included_in_hse06_ev": 0.6, "bonds_of_the_added_C": "O at 1.24, Si at 1.89, Si at 1.95 Å", "new_bonds_between_anions": ["O14–C108 at 1.24 Å"], "other_minima": [{"uncorrected_energy_over_this_in_hse06_ev": 0.18, "unpaired_electrons": 0}], "unpaired_electrons_tried_in_either_method": [0, 2], "starts": {"HSE06": 2, "r²SCAN": 11}, "largest_force_ev_per_angstrom": 0.014, "relaxed_positions_of_atoms_that_moved_over_0.15_angstrom": {"O1": [1.24, 11.58, 5.34], "O2": [3.74, 3.77, 1.4], "O5": [3.09, 11.38, 8.7], "O7": [8.92, 8.97, 1.47], "O8": [8.84, 11.24, 5.4], "O9": [2.08, 9.5, 6.2], "O10": [10.17, 3.33, 7.83], "O14": [11.14, 8.14, 5.14], "O15": [5.13, 1.82, 7.44], "O17": [7.53, 11.13, 7.69], "O20": [3.75, 1.64, 5.09], "O21": [6.97, 5.01, 4.02], "O22": [6.84, 7.62, 2.51], "O24": [6.44, 10.0, 9.63], "O26": [11.29, 8.76, 13.52], "O27": [5.46, 3.02, 3.17], "O32": [1.7, 9.85, 3.42], "O33": [9.31, 3.74, 3.36], "O34": [4.11, 10.55, 4.53], "O35": [6.45, 10.13, 1.55], "O37": [2.27, 0.98, 1.94], "O38": [9.07, 9.28, 8.83], "O39": [11.32, 9.75, 7.62], "O42": [8.65, 8.52, 5.89], "O44": [5.0, 10.36, 7.24], "O45": [7.94, 9.42, 3.75], "O46": [5.56, 3.5, 5.67], "O48": [8.66, 1.78, 6.41], "O56": [4.56, 0.05, 10.33], "O58": [1.42, 2.76, 0.2], "O59": [7.48, 3.59, 7.92], "O62": [3.41, 9.67, 0.99], "O67": [9.88, 8.7, 11.22], "O68": [9.05, 6.26, 3.98], "O70": [0.76, 4.83, 2.37], "O71": [6.4, 1.02, 5.23], "Si72": [5.16, 1.9, 5.78], "Si74": [5.56, 4.23, 4.2], "Si75": [7.46, 9.06, 2.14], "Si76": [8.59, 4.73, 4.36], "Si84": [1.15, 9.99, 4.89], "Si85": [10.1, 7.99, 0.95], "Si86": [7.8, 0.56, 5.9], "Si88": [9.05, 9.75, 4.9], "Si89": [1.6, 1.19, 0.45], "Zr90": [2.93, 12.05, 4.27], "Zr92": [2.05, 8.38, 1.87], "Zr99": [4.85, 11.17, 0.95], "Zr100": [10.33, 7.87, 7.29], "Zr105": [4.13, 9.2, 6.0], "Zr107": [5.06, 11.49, 8.86], "C108": [10.94, 9.31, 4.8]}}, {"charge": "+1", "unpaired_electrons": 1, "carriers": "on or beside the defect", "lowest_of_the_charges_tried_at_fermi_levels": "above 2.74 eV and below 3.28 eV", "formation_energy_in_r2scan_ev": 5.91, "correction_included_in_hse06_ev": 0.14, "bonds_of_the_added_C": "O at 1.34, Si at 1.81, Si at 1.84 Å", "new_bonds_between_anions": ["O14–C108 at 1.34 Å"], "atoms_with_most_spin": [{"atom": "C108", "spin": 0.58}, {"atom": "O14", "spin": 0.22, "from_the_added_atom_angstrom": 1.3, "bonds": "C at 1.34, Zr at 2.08 Å"}], "unpaired_electrons_tried_in_either_method": [1, 3], "starts": {"HSE06": 2, "r²SCAN": 16}, "largest_force_ev_per_angstrom": 0.042, "relaxed_positions_of_atoms_that_moved_over_0.15_angstrom": {"O1": [1.18, 11.59, 5.34], "O5": [3.09, 11.36, 8.7], "O8": [8.75, 11.21, 5.35], "O9": [2.08, 9.54, 6.18], "O14": [11.13, 8.11, 5.27], "O15": [5.06, 1.79, 7.43], "O17": [7.47, 11.13, 7.67], "O19": [3.0, 6.88, 5.88], "O20": [3.68, 1.51, 5.06], "O21": [6.92, 4.95, 4.03], "O22": [6.79, 7.63, 2.5], "O24": [6.47, 9.98, 9.62], "O26": [11.25, 8.88, 13.45], "O32": [1.74, 9.93, 3.49], "O34": [4.21, 10.48, 4.53], "O35": [6.34, 10.17, 1.59], "O37": [2.59, 0.77, 1.79], "O38": [9.09, 9.32, 8.74], "O39": [11.41, 9.72, 7.69], "O42": [8.6, 8.49, 5.85], "O44": [4.98, 10.3, 7.27], "O45": [7.91, 9.4, 3.73], "O46": [5.43, 3.46, 5.64], "O48": [8.62, 1.75, 6.34], "O49": [11.24, 6.21, 7.08], "O52": [2.85, 12.04, -0.14], "O54": [9.65, 6.46, 0.92], "O56": [4.57, 0.01, 10.34], "O58": [1.44, 2.71, 0.4], "O62": [3.3, 9.71, 0.97], "O68": [9.01, 6.21, 3.93], "O71": [6.33, 1.0, 5.22], "Si72": [5.06, 1.85, 5.76], "Si75": [7.39, 9.09, 2.14], "Si84": [1.01, 9.99, 4.92], "Si86": [7.74, 0.54, 5.85], "Si88": [9.07, 9.72, 4.87], "Si89": [1.7, 1.14, 0.43], "Zr90": [2.91, 11.85, 4.23], "Zr99": [4.76, 11.26, 0.97], "Zr100": [10.36, 7.89, 7.19], "Zr105": [4.1, 9.15, 6.02], "Zr107": [5.07, 11.46, 8.87], "C108": [10.87, 9.34, 4.8]}}, {"charge": "0", "unpaired_electrons": 2, "carriers": "on or beside the defect", "lowest_of_the_charges_tried_at_fermi_levels": "above 3.28 eV and below 3.84 eV", "formation_energy_in_r2scan_ev": 8.15, "bonds_of_the_added_C": "Si at 1.79, Si at 1.81 Å", "atoms_with_most_spin": [{"atom": "C108", "spin": 1.65}], "unpaired_electrons_tried_in_either_method": [0, 2], "starts": {"HSE06": 2, "r²SCAN": 15}, "largest_force_ev_per_angstrom": 0.029, "relaxed_positions_of_atoms_that_moved_over_0.15_angstrom": {"O8": [8.23, 10.91, 5.65], "O14": [11.45, 8.78, 5.36], "O17": [7.45, 11.43, 8.03], "O45": [7.43, 9.33, 3.7], "Si88": [8.7, 9.78, 4.64], "C108": [10.14, 10.32, 3.73]}}, {"charge": "−1", "unpaired_electrons": 1, "carriers": "on or beside the defect", "lowest_of_the_charges_tried_at_fermi_levels": "above 3.84 eV and below 4.99 eV", "formation_energy_in_r2scan_ev": 11.17, "correction_included_in_hse06_ev": 0.15, "bonds_of_the_added_C": "Si at 1.74, Si at 1.77 Å", "atoms_with_most_spin": [{"atom": "C108", "spin": 0.78}], "unpaired_electrons_tried_in_either_method": [1], "starts": {"HSE06": 1, "r²SCAN": 13}, "largest_force_ev_per_angstrom": 0.018, "relaxed_positions_of_atoms_that_moved_over_0.15_angstrom": {"O8": [8.1, 10.78, 5.75], "O17": [7.43, 11.47, 8.09], "O18": [10.37, 3.79, 0.57], "O25": [9.0, 4.22, 5.7], "O45": [7.49, 9.31, 3.73], "O48": [8.58, 1.69, 6.08], "C108": [10.1, 10.52, 3.7]}}, {"charge": "−2", "unpaired_electrons": 0, "lowest_of_the_charges_tried_at_fermi_levels": "above 4.99 eV", "formation_energy_in_r2scan_ev": 15.32, "correction_included_in_hse06_ev": 0.56, "bonds_of_the_added_C": "Si at 1.67, Si at 1.71 Å", "unpaired_electrons_tried_in_either_method": [0], "starts": {"HSE06": 2, "r²SCAN": 7}, "largest_force_ev_per_angstrom": 0.027, "relaxed_positions_of_atoms_that_moved_over_0.15_angstrom": {"O1": [0.87, 11.26, 5.56], "O2": [3.61, 3.99, 1.22], "O8": [7.92, 10.6, 5.88], "O10": [10.05, 2.99, 7.7], "O13": [10.37, 5.1, 9.86], "O17": [7.4, 11.51, 8.15], "O18": [10.72, 4.08, 0.47], "O19": [3.0, 6.89, 5.93], "O21": [6.85, 4.7, 4.11], "O23": [1.28, 9.02, 11.01], "O25": [9.03, 4.06, 5.54], "O27": [5.14, 3.02, 3.07], "O30": [8.27, 4.99, 11.0], "O33": [9.14, 3.67, 2.92], "O37": [2.53, 0.46, 2.01], "O42": [8.86, 8.33, 5.48], "O45": [7.46, 9.32, 3.77], "O48": [8.61, 1.56, 6.04], "O55": [5.57, 3.77, 9.86], "O58": [1.47, 2.53, 0.77], "O59": [7.43, 3.43, 7.51], "O60": [6.14, 3.99, 0.79], "O61": [4.96, 1.58, 0.96], "O63": [9.52, 2.57, 10.92], "O64": [0.96, 3.89, 8.28], "O66": [0.71, 1.47, 7.23], "O70": [0.68, 5.08, 2.57], "Si76": [8.47, 4.49, 4.12], "Si77": [9.68, 4.17, 11.02], "Si80": [4.94, 3.12, 1.45], "Si83": [8.78, 3.01, 6.74], "Si84": [0.03, 10.02, 4.66], "Si85": [9.88, 8.17, 0.86], "Si86": [7.47, 0.45, 6.04], "Zr96": [1.73, 4.48, 0.94], "Zr97": [0.46, 5.68, 8.89], "Zr100": [10.53, 8.18, 6.86], "Zr101": [10.27, 5.14, 2.1], "C108": [10.03, 10.66, 3.79]}}]}